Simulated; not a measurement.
{"formula": "Ca4Ru", "space_group": "Ibam", "property": "orbital make-up of the electronic states", "method": {"name": "r²SCAN+rVV10, with Löwdin's projections of the states", "program": "our DFT code", "known_error": "In our tests on 61 crystals, our DFT code and VASP agreed within 0.05 eV on a centre and 1 point on a share nine times in ten, but another choice of orbitals often changes a share by 10 to 60% of itself, and typically moves a centre by 0.1 eV, or by 0.3 for an early metal's d and 0.7 for a metal's p."}, "notes": ["Our DFT code projects the states on free atoms' orbitals, made orthogonal by Löwdin's method, and our own script averages over energy, so counts and shares are approximate.", "A shell's centre is the mean energy of the middle 80% of its filled states, over all its element's atoms, and its marks are the means around their 10% and 90% points. Its count includes its share of the bonds, so a formally empty shell has one too.", "Energies are from the Fermi level, and states are counted down to −12 eV. A shell may have gaps between its marks, so its centre is a mean and needn't be a level. Weight in a distant band can pull a mark far out, and the centre too.", "Densities of states are of both spins, and are converged to about 5%, except beside narrow peaks and in dips. Those at the Fermi level are averaged over about 0.1 eV, so beside a steep edge they take in its tail.", "The rest of the states lies in shells that aren't named, such as most elements' outer s, or in no orbital, as between the atoms. Most metals' empty p shells aren't projected on, so their neighbours' counts and shares take in part of that weight.", "The empty d shell of Ca is projected on for the shares, and not for the counts.", "The d shell of Ca is wide enough to take in part of the neighbours' states, so its weight at the Fermi level can be too high."], "values": {"filled_shells": {"Ru 4d": {"electrons_per_atom": 8.3, "centre_eV": -1.16, "lower_mark_eV": -1.8, "upper_mark_eV": -0.3}}, "states_at_the_fermi_level_per_eV_per_atom": 0.79, "mean_states_per_eV_per_atom_in_ranges_from_the_fermi_level": {"−1.5 to 0 eV": 1.27, "−0.3 to 0 eV": 1.2, "0 to 0.3 eV": 0.82, "0 to 1.5 eV": 0.93}, "shares_at_the_fermi_level_percent": {"Ca 3d": 50, "Ru 4d": 17, "the rest": 33}, "states_at_the_fermi_level_per_eV_per_atom_of_its_element": {"Ca 3d": 0.5, "Ru 4d": 0.66}}, "structure": {"cell": {"a": 7.249, "b": 14.322, "c": 6.469}, "sites": [["Ca", "8j", 0.1421, 0.1583, 0], ["Ca", "8j", 0.2024, 0.4279, 0], ["Ru", "4a", 0, 0, 0.25]], "relaxed_in": "r²SCAN+rVV10", "starting_structure": "a calculated one from the Alexandria database"}, "ground_state": {"method": "r²SCAN+rVV10", "program": "our DFT code", "energy_above_hull_meV_per_atom": 100, "magnetic_order": "none"}, "notes_on_the_results": {"notes": ["Within 1.5 eV of the Fermi level the density of states, per eV and atom and averaged over about 0.1 eV, is highest (1.82) at the lower end of that range. Within 1.5 eV of the Fermi level it is lowest (0.58) at +0.40 eV."]}, "run_times": {"this_property": ["Our DFT code, r²SCAN+rVV10 single point with density of states, 2 runs (10 atoms, 6×6×6 k-mesh, 11×11×11 k-mesh for the density of states): 31 to 35 s each on 16 vCPUs (AMD EPYC).", "Of these, the runs added for the analysis of the shells (methods run: r²SCAN+rVV10) used 8.3 vCPU-minutes.", "Of these, the runs added for the analysis of the Fermi level (methods run: r²SCAN+rVV10) used 9.3 vCPU-minutes.", "A calculation may also rest on runs that weren't added for it."]}}